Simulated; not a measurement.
{"formula": "Cu2SiS3", "space_group": "Cc", "property": "large polarons", "method": {"name": "r²SCAN, by Fröhlich's model and Feynman's solution of it, from the band masses, the Born charges and the vibrations at Γ", "program": "dft", "known_error": "In our tests on six simple semiconductors and halides, the electrons' coupling lay within 20% of the value that follows from measurements in five (listed by Devreese, arXiv:cond-mat/0004497) and was half of it in CuCl (whose measured phonon we took from memory), and holes, edges of d or f bands and compounds of Pb, Bi or Po weren't tested."}, "notes": ["Masses are in electron masses, at the polar phonons' energy from each band edge, and α is the Fröhlich coupling. The model leaves out short-range forces, which can trap a carrier whatever its α.", "Here k is in the reciprocal vectors of the cell that is given.", "The remaining notes are on the crystal's structure and ground state.", "A crystal with this formula and space group has been made, but this one began from another, predicted structure, and needn't have the same arrangement of atoms.", "r²SCAN puts Cu's and Ag's filled d levels too high, so such a compound's gap is typically 0.6 to 1.1 eV too narrow, and can close."], "caution": "Some of these results are doubtful; see the notes after them.", "structure": {"cell": {"a": 10.975, "b": 6.319, "c": 7.01, "beta": 120.54}, "sites": [["Cu", "4a", 0, 0.0807, 0], ["Cu", "4a", 0.1671, 0.4139, 0.5263], ["Si", "4a", 0.3163, 0.0831, 0.9914], ["S", "4a", 0.1274, 0.0865, 0.3744], ["S", "4a", 0.2924, 0.4044, 0.9005], ["S", "4a", 0.4456, 0.0746, 0.3682]], "relaxed_in": "r²SCAN", "starting_structure": "a calculated one from the Alexandria database"}, "values": {"electron_frohlich_coupling": 0.361, "electron_polaron_binding_meV": 17, "electron_polaron_mass_m_e": 0.78, "hole_frohlich_coupling": 0.385, "hole_polaron_binding_meV": 18, "hole_polaron_mass_m_e": 0.94, "mean_longitudinal_polar_phonon_meV": 47}, "ground_state": {"method": "r²SCAN", "program": "dft", "energy_above_hull_meV_per_atom": 22, "magnetic_order": "none"}, "notes_on_the_results": {"notes": ["ε∞ is 8.04 and ε₀ is 10.0, and 1/ε∞ − 1/ε₀, as a mean over directions, is 0.0242. The longitudinal polar modes that screen most lie between 35 and 71 meV.", "Electrons, at a point near k = (0, 0.57, 0): the conductivity mass is 0.71, and α uses ⟨√m⟩² = 0.82. Summed over the polar modes, α is 0.36, and with a mean phonon of 47 meV the length √(ħ/2mω) is 9.9 Å. The polaron is bound by 17.1 meV, and its mass is 0.78. With the band's anisotropy, the coupling adds to the polaron's mass, to first order, as α = 0.49 would in a round band. By direction and band, the masses run from about 0.32 to 2.3 or more, so one mass stands for them only roughly. Another valley at Γ, 0.09 eV further from the gap, is left out.", "Holes, at Γ: the conductivity mass is 0.86, and α uses ⟨√m⟩² = 0.94. Summed over the polar modes, α is 0.39, and with a mean phonon of 48 meV the length √(ħ/2mω) is 9.2 Å. The polaron is bound by 18.4 meV, and its mass is 0.94. With the band's anisotropy, the coupling adds to the polaron's mass, to first order, as α = 0.55 would in a round band. By direction and band, the masses run from about 0.28 to 3.1 or more, so one mass stands for them only roughly.", "Each band within 0.12 eV of an edge is calculated out to 0.4 Å⁻¹ from it, and interpolated smoothly between the calculated directions. The conductivity mass is from the carriers' mean squared speed in those bands, by Boltzmann's weights. Their kT is set to two fifths of the phonons' energy, so that a parabolic band's current would be carried at that energy.", "For the coupling and the range of masses, a band is taken as a parabola in each direction, which understates α and the polaron's mass where it flattens further out. Where it doesn't reach the phonons' energy, the parabola is fitted where it comes nearest to that, and is rough. In the coupling, a split-off band counts by its Boltzmann factor at 300 K, or is left out if it's over 0.04 eV away and flat in some direction. A polaron's mass is the conductivity mass times the factor that Feynman's whole solution gives for the ellipsoid that best fits its band.", "With so narrow a calculated gap, ε∞ and a light band's mass can be far off, and the polarons' values with them.", "The remaining notes are on the crystal's structure and ground state.", "Another structure of this formula, one from the Materials Project in space group Cc too but with its atoms arranged differently, lies 16 meV per atom below the crystal."]}, "run_times": {"this_property": ["r²SCAN DFPT Γ-point phonons, permittivity and Born charges with their ground state (12 atoms, 120 k-points, further k-points of its own for the field's response): 1.7 min on 16 vCPUs (AMD EPYC).", "r²SCAN single point with band energies, 2 runs (12 atoms, 120 k-points): 15 s (bands at 105 k-points) and 25 s (bands at 196 k-points) on 16 vCPUs (AMD EPYC).", "r²SCAN single point with band energies, 3 runs (12 atoms, 120 k-points): from 19 s to 33 s (both of those: bands at 5 k-points) on 4 vCPUs (AMD EPYC), summing to 76 s.", "Together these used 43 vCPU-minutes."]}}